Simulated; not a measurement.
{"formula": "Ca7NbSi4O17F", "space_group": "Pc", "property": "point defect", "of": {"defect": "Cl on O's site", "site": ["O", "2a", 0.6418, 0.271, 0.1788]}, "method": {"name": "r²SCAN supercell at one k-point, searched from several starting structures in PBEsol, corrected for its size, and set against HSE06's band edges", "program": "VASP 6.6.1, with our DFT code for the band edges and the permittivity, and pydefect 0.10.1 for the correction"}, "notes": ["Charges from +1 to −1 were calculated, in a supercell of 120 atoms whose images lie 10.9 Å apart. There, at one mean-value k-point, away from Γ, VASP relaxed eleven defect structures with PBEsol, and then, with r²SCAN, the best at each charge that the defect held. A relaxation stops, often at its first step in the second functional, once it is predicted to gain under 4 meV more in the first or 8 meV in the second, and that gain is counted. One that runs out of steps may have up to 50 meV left. The size correction (after Kumagai and Oba) uses a static permittivity of 9.5 to 13.3 by axis. Of three sites it is on the one that is lowest at a charge of +1, by 1.03 and 2.36 eV in PBEsol. Its other charges were started only there, and on another site its levels may differ. Of the 17 sites that O has, only three were calculated.", "Only the nearest neighbours are listed, so longer bonds may be left out.", "The remaining notes are on the crystal's structure and ground state.", "In a wide-gap oxide of Ti, V, Nb, Ta, Mo or W, the gap in r²SCAN is typically 0 to 15% below the measured edge of absorption, by our tests."], "caution": "Some of these results are doubtful; see the notes after them.", "structure": {"cell": {"a": 7.382, "b": 10.436, "c": 10.824, "beta": 109.7}, "sites": [["Ca", "2a", 0, 0.1197, 0], ["Ca", "2a", 0.1358, 0.3345, 0.7345], ["Ca", "2a", 0.2054, 0.1479, 0.3773], ["Ca", "2a", 0.3299, 0.3643, 0.152], ["Ca", "2a", 0.5132, 0.1294, 0.9783], ["Ca", "2a", 0.647, 0.3466, 0.7478], ["Ca", "2a", 0.7135, 0.1677, 0.3908], ["Nb", "2a", 0.8258, 0.3603, 0.1271], ["Si", "2a", 0.0321, 0.4321, 0.4495], ["Si", "2a", 0.3347, 0.0535, 0.6924], ["Si", "2a", 0.4492, 0.4458, 0.4323], ["Si", "2a", 0.8959, 0.0581, 0.7018], ["O", "2a", 0.0158, 0.2805, 0.4687], ["O", "2a", 0.0565, 0.2629, 0.1862], ["O", "2a", 0.1131, 0.0306, 0.6942], ["O", "2a", 0.2602, 0.4733, 0.4776], ["O", "2a", 0.3155, 0.002, 0.5481], ["O", "2a", 0.3912, 0.2021, 0.727], ["O", "2a", 0.4181, 0.4694, 0.8011], ["O", "2a", 0.4561, 0.0348, 0.3138], ["O", "2a", 0.4541, 0.2974, 0.3941], ["O", "2a", 0.6244, 0.4877, 0.5627], ["O", "2a", 0.6418, 0.271, 0.1788], ["O", "2a", 0.7518, 0.2797, 0.9635], ["O", "2a", 0.7622, 0.0058, 0.5608], ["O", "2a", 0.8745, 0.2091, 0.7253], ["O", "2a", 0.9067, 0.4871, 0.3052], ["O", "2a", 0.9031, 0.0236, 0.3302], ["O", "2a", 1.0053, 0.4953, 0.0756], ["F", "2a", 0.233, 0.2528, 0.9564]], "relaxed_in": "r²SCAN", "starting_structure": "a measured one from the Crystallography Open Database"}, "values": {"stable_charges": null, "transition_levels": null, "formation_energy_with_fermi_level_at_valence_band_top_eV": null, "formation_energy_with_fermi_level_in_mid_gap_eV": null}, "ground_state": {"method": "r²SCAN", "program": "our DFT code", "energy_above_hull_meV_per_atom": 0, "magnetic_order": "none"}, "notes_on_the_results": {"notes": ["The band edges are HSE06's, by our DFT code, 5.6 eV apart. Aligned by the mean electrostatic potential, HSE06's valence-band top lies 0.78 eV below r²SCAN's, and its conduction-band bottom 0.45 eV above r²SCAN's, whose gap is 4.36 eV with the supercell's settings. Unless it is said below, a deep level stays put while those edges move, so its depth changes by that edge's shift.", "The defect's levels aren't settled, since at a charge of −1 a run didn't finish or didn't settle.", "The study goes on without counting those runs of the defect, so none of the numbers below is settled. That leaves no calculated state at a charge of −1, though one there may be stable. It may lie far lower, so any formation energy below may be far too high, and any charge beyond those that were calculated is a guess. As the Fermi level rises through the gap, the defect's charge goes from +1 to 0. (+1/0) lies 4.02 eV above the valence-band top and 1.56 eV below the conduction-band bottom. A missing state could only deepen the donor level.", "At a charge of +1, it has 1 Nb at 2.50 Å, 3 Ca at 2.63 to 2.69 Å and 1 O at 2.95 Å, where O had 1 Nb at 1.88 Å, 3 Ca at 2.43 to 2.53 Å and 1 O at 2.72 Å, and lies 0.3 Å off the site. At a charge of 0, with one unpaired electron and 92% of the atoms' spin on one Nb, it has 1 Nb at 2.51 Å, 3 Ca at 2.61 to 2.69 Å and 1 O at 2.99 Å, where O had 1 Nb at 1.88 Å, 3 Ca at 2.43 to 2.53 Å and 1 O at 2.72 Å, and lies 0.3 Å off the site.", "Formation energy, not settled: 0.36 eV with the Fermi level in mid-gap (−2.44 eV at the valence-band top and 1.59 eV at the conduction-band bottom), under the conditions of growth that favour the defect most, with chemical potentials, counted from the elements at 0 K, of −2.67 eV for Cl and −4.08 eV for O, in equilibrium with solid CaSiO₃ from the Materials Project, solid Ca₄Si₂O₇F₂ from the Materials Project, solid CaClF from the Materials Project, solid CaNb₂O₄ from the Materials Project and solid Ca₃SiO₄Cl₂ from the Materials Project. Where the energy is below zero, the defect would form until it had moved the Fermi level.", "At a charge of 0 the defect can capture a hole from the valence-band top, which frees 4.02 eV. Its luminescence isn't settled, since its levels aren't, so these numbers are only for information. The atoms then move, by 2.4 amu^½ Å in mass-weighted distance, and give 1.22 eV to phonons, so the emission peaks at 2.80 eV. Of that relaxation, 0.38 eV is the correction for the cell's size, mostly for the ions' polarisation beyond it. The motion and its forces are only those within the cell. By the forces that set off that motion, the phonons' mean energy is 77 meV, and so the Huang–Rhys factor is 16. That makes the band 0.72 eV wide at half its height in the cold, and 0.76 eV at 300 K. The two states' parabolas cross 1.6 eV up, which is the classical barrier to capture without light. Any error in HSE06's gap passes into these energies.", "At a charge of −1 at least one starting structure didn't settle, or rearranged the whole cell, and is left out."], "on_the_method": {"known_error": "Twenty donors' levels were 0.15 eV from measured ones on average, but the seven deeper than 0.1 eV were 0.4 off and the worst 1.4; formation energies were 0.5 eV off for Schottky and Frenkel pairs, nearly all in halides, and a like calculation of neutral oxygen vacancies was 0.8 eV off."}}, "run_times": {"this_property": ["Our DFT code, r²SCAN single point (60 atoms, 20 k-points): 20 s on 16 vCPUs (AMD EPYC).", "Our DFT code, HSE06 single point with band energies (60 atoms, 6 k-points, bands at 3 k-points): 11 min on 16 vCPUs (AMD EPYC).", "Our DFT code, r²SCAN single point with band energies (60 atoms, 36 k-points, bands at 4 k-points): 36 s on 16 vCPUs (AMD EPYC).", "Our DFT code, r²SCAN DFPT Γ-point phonons, permittivity and Born charges with their ground state (60 atoms, 20 k-points, further k-points of its own for the field's response): 9.6 min on 16 vCPUs (AMD EPYC).", "pydefect, finite-size charge corrections, 8 runs: 2 to 4 s each on 4 vCPUs, summing to 21 s.", "Its runs, timed or not, include those on the perfect crystal, and any on an element, but not those behind its hull of competing phases."]}}